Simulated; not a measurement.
{"material": "amorphous Si₆₂Ca₂₃B₁₅ oxide", "nominal_atomic_percent": {"B": 5.57, "Ca": 8.53, "O": 62.89, "Si": 23.01}, "how_its_cells_were_made": "The learned potential PET-MAD-S 1.6 cooled 6 melts of about 100 atoms (starting temperature 4200 to 4500 K) at 110 to 120 K/ps, with its pressure corrected to DFT's, to 45% of their starting temperature, and then to 300 K in a few ps. VASP, in r²SCAN+rVV10 without spin, then relaxed each glass's atoms and volume at 0 K. Springs kept the hot anions from pairing. So fast a quench leaves more disorder than a real glass has, and the composition may really crystallise or unmix.", "cell": "Number 1 of 6. One cell's values scatter about the glass's.", "atoms_in_the_cell": {"B": 6, "Ca": 8, "O": 63, "Si": 23}, "structure": {"method": "A learned potential's quench, last relaxed in r²SCAN+rVV10 by our DFT code.", "cubic_cell_side_angstrom": 11.187, "positions_angstrom": {"B": [[7.85, 10.87, 0.07], [4.41, 1.47, 7.6], [1.03, 8.64, 10.73], [5.59, 2.83, 3.09], [7.69, 8.54, 1.09], [6.31, 4.84, 10.77]], "Ca": [[3.43, 6.85, 3.58], [4.96, 9.93, 5.63], [3.93, 2.87, 5.41], [9.73, 5.87, 8.39], [5.21, 2.15, 0.08], [2.47, 4.25, 8.43], [4.83, 9.45, 1.6], [8.53, 2.28, 9.78]], "O": [[0.27, 2.45, 3.55], [3.76, 7.65, 9.48], [3.59, 2.56, 7.62], [9.36, 0.91, 3.43], [6.67, 5.48, 0.77], [6.02, 5.52, 5.89], [2.4, 5.36, 0.63], [6.74, 3.66, 10.35], [6.16, 2.88, 1.94], [7.02, 7.8, 2.02], [10.99, 5.83, 0.44], [1.87, 2.84, 1.45], [1.99, 9.44, 10.18], [11.1, 0.89, 1.46], [10.46, 7.61, 3.23], [0.94, 3.84, 10.37], [1.39, 7.86, 0.61], [10.61, 5.2, 4.42], [8.87, 10.34, 10.35], [4.57, 7.2, 1.49], [10.77, 1.03, 5.71], [2.49, 0.39, 3.39], [1.0, 11.13, 7.53], [9.26, 3.02, 4.93], [4.19, 0.45, 1.26], [6.82, 0.41, 10.46], [9.98, 1.41, 8.3], [9.77, 9.9, 2.12], [1.27, 6.16, 2.71], [0.5, 9.9, 3.94], [4.69, 9.95, 10.2], [4.4, 7.62, 5.64], [6.59, 9.99, 8.38], [1.37, 8.51, 7.29], [9.05, 4.96, 6.67], [8.48, 0.69, 0.9], [6.18, 7.42, 8.39], [7.77, 8.58, 6.6], [0.76, 5.95, 7.65], [10.51, 3.37, 1.2], [5.96, 3.47, 4.3], [10.23, 7.66, 6.55], [5.35, 5.57, 10.04], [9.78, 10.22, 7.12], [8.06, 5.21, 4.21], [7.17, 9.79, 0.83], [2.55, 10.11, 5.54], [9.57, 4.29, 9.99], [4.17, 5.84, 7.73], [4.36, 2.15, 3.35], [5.0, 1.03, 8.84], [5.73, 5.87, 3.27], [2.87, 8.94, 3.13], [9.24, 9.36, 4.67], [4.99, 10.72, 3.57], [4.75, 0.86, 6.46], [1.13, 7.04, 5.12], [3.49, 5.12, 5.31], [3.35, 9.91, 7.98], [10.95, 8.62, 10.18], [8.74, 8.01, 0.38], [8.62, 8.12, 9.0], [3.48, 3.36, 10.47]], "Si": [[2.11, 10.08, 3.92], [0.2, 6.48, 3.9], [5.77, 10.93, 9.42], [1.99, 9.97, 7.06], [6.49, 5.01, 4.42], [7.28, 8.54, 8.14], [4.9, 6.62, 8.96], [10.22, 1.85, 4.45], [1.2, 6.33, 1.08], [9.25, 4.62, 5.15], [10.32, 9.2, 3.48], [2.27, 3.78, 0.18], [3.41, 9.22, 9.47], [10.7, 4.32, 11.07], [4.04, 0.62, 2.84], [9.36, 8.83, 10.31], [9.31, 8.98, 6.23], [4.49, 6.1, 6.11], [10.62, 0.45, 7.24], [9.65, 0.33, 1.95], [0.4, 2.38, 1.94], [5.98, 6.53, 1.78], [0.65, 7.2, 6.68]]}}, "density": {"method": "The volume that VASP's r²SCAN+rVV10 gave after the learned potential's quench.", "known_error": "It was 4% from the measured density (root mean square) in 45 oxide glasses and dense films.", "g_per_cm3": 2.42}, "thermal_conductivity": {"method": "Calculated by the harmonic theory of Allen and Feldman, in r²SCAN+rVV10 without spin, by our plane-wave PAW DFT code. That relaxed the cell's atoms again at its volume, to 0.003 eV/Å, and found its force constants by perturbation theory, at 500 eV and Γ. They were interpolated to 4×4×4 wavevectors, with the long-ranged forces of the Born charges. A mode's diffusivity sums its couplings to the others by the heat flux, and we gave that sum's delta function a Gaussian's standard deviation of 1.4 meV, which is four spacings of the lower half of the modes. The modes have Bose–Einstein statistics, and the structure is frozen at every temperature. Anharmonicity, the long free paths of sound waves, any electrons' heat and a film's interfaces are left out.", "known_error": "It usually reads low, and it failed its check on films. For about 55 bulk oxide glasses at room temperature, it gave a median 0.8 of the measured value, and 0.65 to 1.1 for eight in ten. About a quarter of those were measured as diffusivities, which we multiplied by our own heat capacities. For 19 oxide and nitride films the median was 0.8 too, but that range was 0.5 to 1.6, and it predicted the changes between one laboratory's films no better than assuming none. In–Zn and In–Ga–Zn oxides read 0.45 to 0.75, and no oxide of Hf or Zr could be checked. Other temperatures are nearly unchecked, and the cold values can be much lower still, as Si₃N₄'s was at 100 K.", "at_300_k_w_per_m_k": 0.729, "along_x_y_and_z_at_300_k_w_per_m_k": [0.696, 0.771, 0.722], "by_temperature_w_per_m_k": {"100 K": 0.393, "150 K": 0.525, "200 K": 0.615, "250 K": 0.68, "300 K": 0.729, "400 K": 0.798, "500 K": 0.842, "600 K": 0.871}}, "dielectric_response": {"method": "Perturbation theory in r²SCAN+rVV10 by our DFT code, on a shifted 2×2×2 mesh, with the ions' part from the harmonic modes at Γ. One soft mode can dominate that part in a cell.", "known_error": "These weren't themselves checked against measurements. In 356 oxide cells both constants were a median 2% above those of a method in VASP, whose static constant erred by about 25% against measured oxides. That one was 1.6 to 1.8 times too high for five of nine films with much La or Zr, and only 0.4 to 0.6 of the four highest measured constants, those of Nb₂O₅, SrTa₂O₆, LaLuO₃ and a bismuth borate.", "electronic_dielectric_constant": 2.36, "static_dielectric_constant": 5.39, "mean_born_charges_e": {"B": 2.23, "Ca": 2.34, "O": -1.65, "Si": 3.13}}, "run_times": ["r²SCAN+rVV10 relaxation, perturbation theory with a field and Allen–Feldman sums in our DFT code (100 atoms): 414 s on 16 vCPUs (AMD EPYC)."]}